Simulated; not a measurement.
{"formula": "V2Pd8Si", "space_group": "Immm", "property": "altermagnetism and spin splitting", "method": {"name": "r²SCAN", "program": "dft", "known_error": "Its classing of a given order agreed with a second analysis for all 137 antiferromagnets in our tests, so it is as sure as the calculated order and structure."}, "notes": ["In the calculated order, spins are opposed in all of the V–V pairs at 3.89 Å and in none at 4.41 Å. The real crystal's pattern can be another.", "The remaining notes are on the crystal's structure and ground state.", "r²SCAN can give a metal moments that are too large, or that the real one lacks, and can choose the wrong order."], "values": {"is_altermagnet": false, "largest_spin_moment_within_a_sphere_μB": 1.64}, "structure": {"cell": {"a": 4.409, "b": 5.578, "c": 13.241}, "sites": [["V", "4i", 0, 0, 0.1908], ["Pd", "4g", 0, 0.2463, 0], ["Pd", "4j", 0.5, 0, 0.3133], ["Pd", "8l", 0, 0.2614, 0.3647], ["Si", "2c", 0.5, 0.5, 0]], "relaxed_in": "r²SCAN", "starting_structure": "a calculated one from the Alexandria database"}, "ground_state": {"method": "r²SCAN", "program": "dft", "energy_above_hull_meV_per_atom": 59, "magnetic_order": "antiferromagnetic"}, "notes_on_the_results": {"notes": ["It isn't an altermagnet, since a translation takes one spin's atoms to the other's, which makes the two spins' bands the same at every k-point. None of the orders that were searched is one."]}}